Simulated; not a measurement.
{"formula": "C17H16N4O2", "space_group": "P-1", "property": "relaxed structure and formation energy", "method": {"name": "r²SCAN+rVV10", "program": "dft", "known_error": "On molecular and organic crystals with hydrogen in our tests, none with a Hubbard U, it put 14 formation energies 0.1 eV per atom below their measured enthalpies, and made volumes 5% too small, on average. Its competing phases and elements may have used any of our builds. Put on one zero, their energies agreed within 0.13 meV per atom in nine of ten, but about one magnetic run in fifty ended in another state."}, "notes": ["The hull is built from a list of measured and predicted phases of these elements, in the same method. Most of those were relaxed by a learned potential and then loosely by DFT, which in a few left the potential's cell as it was.", "The formation energy leaves out zero-point energy, which matters with so much hydrogen, and in our tests those of compounds rich in N–H bonds lay 0.06 to 0.19 eV per atom below their measured enthalpies.", "The cohesive energy is relative to free atoms, and not to free molecules.", "An organic compound can lie far above the hull and still keep, since its bonds change only over high barriers.", "The groups are judged by their atoms' distances, and leave out bonds to metals.", "A label such as C1 counts that element's sites, in the structure's order.", "The formation energy is relative to graphite, H₂ molecules, O₂ molecules and N₂ molecules.", "Our list of phases has no other structure of this formula, so none was compared.", "In a crystal of molecules, the gap in r²SCAN+rVV10 was typically 35 to 45% narrower than by G₀W₀ in our tests."], "caution": "Some of these results are doubtful; see the notes after them.", "structure": {"cell": {"a": 4.749, "b": 12.951, "c": 13.659, "alpha": 120.85, "beta": 90.42, "gamma": 91.98}, "sites": [["C", "2i", 0.0508, 0.1283, 0.3584], ["C", "2i", 0.0479, 0.3187, 0.5338], ["C", "2i", 0.0629, 0.6287, 0.8558], ["C", "2i", 0.113, 0.8281, 0.9739], ["C", "2i", 0.152, 0.2041, 0.4694], ["C", "2i", 0.1556, 0.6435, 0.5131], ["C", "2i", 0.1535, 0.8342, 0.6887], ["C", "2i", 0.2189, 0.2514, 0.1666], ["C", "2i", 0.2296, 0.2933, 0.8546], ["C", "2i", 0.2577, 0.1695, 0.7959], ["C", "2i", 0.2572, 0.7195, 0.625], ["C", "2i", 0.3471, 0.4976, 0.8841], ["C", "2i", 0.3866, 0.3651, 0.8245], ["C", "2i", 0.3953, 0.8119, 0.3227], ["C", "2i", 0.4245, 0.688, 0.264], ["C", "2i", 0.4435, 0.1166, 0.7066], ["C", "2i", 0.4744, 0.6737, 0.6718], ["H", "2i", 0.1319, 0.0393, 0.3073], ["H", "2i", 0.124, 0.3785, 0.6209], ["H", "2i", 0.0806, 0.3335, 0.9227], ["H", "2i", 0.1303, 0.1145, 0.819], ["H", "2i", 0.2128, 1.0072, 0.0726], ["H", "2i", 0.2365, 0.5543, 0.4616], ["H", "2i", 0.23, 0.8937, 0.7758], ["H", "2i", 0.312, 0.1752, 0.506], ["H", "2i", 0.2467, 0.8521, 0.3911], ["H", "2i", 0.2785, 0.534, 0.9715], ["H", "2i", 0.3001, 0.6319, 0.2866], ["H", "2i", 0.426, 0.9091, 0.0914], ["H", "2i", 0.3463, 0.3589, 0.3845], ["H", "2i", 0.3872, 0.5992, 0.6801], ["H", "2i", 0.4599, 0.0196, 0.6595], ["H", "2i", 0.5375, 0.5478, 0.8855], ["O", "2i", 0.1273, 0.5158, 0.8203], ["O", "2i", 0.4263, 0.2295, 0.2186], ["N", "2i", 0.1055, 0.1525, 0.0769], ["N", "2i", 0.1454, 0.3639, 0.2069], ["N", "2i", 0.2017, 0.718, 0.9444], ["N", "2i", 0.2484, 0.9239, 0.0605]], "relaxed_in": "r²SCAN+rVV10", "before_relaxation": {"source": "a measured one from the Crystallography Open Database", "space_group": "P-1", "cell": {"a": 5.221, "b": 13.149, "c": 13.479, "alpha": 119.07, "beta": 91.46, "gamma": 90.09}, "sites": [["C", "2i", 0.0163, 0.1304, 0.3642], ["C", "2i", 0.027, 0.3191, 0.5277], ["C", "2i", 0.0534, 0.6308, 0.8573], ["C", "2i", 0.1046, 0.8249, 0.9697], ["C", "2i", 0.1188, 0.207, 0.4702], ["C", "2i", 0.1685, 0.6462, 0.5214], ["C", "2i", 0.1803, 0.8356, 0.6853], ["C", "2i", 0.2112, 0.2484, 0.1659], ["C", "2i", 0.2317, 0.2962, 0.8474], ["C", "2i", 0.2694, 0.1768, 0.7926], ["C", "2i", 0.2748, 0.7231, 0.629], ["C", "2i", 0.3356, 0.4991, 0.8819], ["C", "2i", 0.3801, 0.3692, 0.823], ["C", "2i", 0.3944, 0.8008, 0.3122], ["C", "2i", 0.4321, 0.6805, 0.2571], ["C", "2i", 0.4543, 0.1282, 0.7124], ["C", "2i", 0.4837, 0.6788, 0.6781], ["H", "2i", 0.0786, 0.0551, 0.3253], ["H", "2i", 0.0955, 0.3714, 0.5991], ["H", "2i", 0.1054, 0.328, 0.9011], ["H", "2i", 0.1694, 0.1295, 0.8103], ["H", "2i", 0.2, 0.986, 0.0653], ["H", "2i", 0.2292, 0.5707, 0.4821], ["H", "2i", 0.2484, 0.8885, 0.7565], ["H", "2i", 0.2486, 0.1835, 0.5027], ["H", "2i", 0.2674, 0.8331, 0.3655], ["H", "2i", 0.2973, 0.5274, 0.961], ["H", "2i", 0.3303, 0.6334, 0.2743], ["H", "2i", 0.378, 0.9018, 0.0857], ["H", "2i", 0.3829, 0.357, 0.3766], ["H", "2i", 0.4128, 0.6205, 0.6944], ["H", "2i", 0.4775, 0.0482, 0.6748], ["H", "2i", 0.4872, 0.54, 0.8786], ["O", "2i", 0.1176, 0.5188, 0.8223], ["O", "2i", 0.4088, 0.2247, 0.2183], ["N", "2i", 0.1005, 0.1526, 0.0805], ["N", "2i", 0.1478, 0.3598, 0.2029], ["N", "2i", 0.1882, 0.7159, 0.9423], ["N", "2i", 0.2338, 0.9157, 0.0536]]}}, "values": {"formation_energy_eV_per_atom": -0.126, "energy_above_hull_meV_per_atom": 191, "cohesive_energy_eV_per_atom": 5.08, "band_gap_eV": 4.11, "gap_is_direct": false, "least_direct_gap_eV": 4.3, "density_g_per_cm3": 1.42, "volume_Å3_per_atom": 9.24, "magnetic_order": "none", "covalent_groups_of_non_metals_per_formula_unit": {"C17H16N4O2": 1}, "dimensions_of_bonding": 0, "is_polar": false, "nearest_neighbours_Å": {"H–N": 1.01, "C–H": 1.08, "C–N": 1.32, "C–O": 1.33, "C–C": 1.39}, "neighbours": {"C1, C2, C5, C6, C7, C9, C10, C14, C15 and C16": "1 H at 1.08 to 1.09 Å and 2 C at 1.39 to 1.40 Å (C–C–C 120 to 121°)", "C3 and C8": "2 N at 1.32 to 1.34 Å and 1 O at 1.33 Å", "C4": "3 N (1 at 1.33, 1 at 1.34 and 1 at 1.35 Å)", "C11 and C13": "3 C at 1.39 to 1.50 Å", "C12 and C17": "2 H at 1.09 to 1.10 Å (108 to 109° apart), 1 O at 1.44 to 1.46 Å and 1 C at 1.49 to 1.50 Å (O–C–C 107 to 109°)", "H1, H2, H3, H4, H6, H7, H8, H9, H10, H11, H13, H14, H15 and H16": "1 C at 1.08 to 1.10 Å", "H5": "1 N at 1.03 Å, facing 1 N at 1.94 Å (N–H···N 172°)", "H12": "1 N at 1.01 Å, facing 1 N at 3.03 Å (N–H···N 110°, beyond van der Waals contact)", "O1 and O2": "2 C at 1.33 to 1.46 Å (117 to 118° apart)", "N1, N2 and N3": "2 C at 1.32 to 1.35 Å (112 to 114° apart)", "N4": "2 H at 1.01 and 1.03 Å (121° apart) and 1 C at 1.33 Å"}, "lowest_mixture_of_other_formulas": [{"formula": "C", "share_of_atoms": 0.436}, {"formula": "NH3·H2O", "space_group": "Pbca", "share_of_atoms": 0.359, "formation_energy_eV_per_atom": -0.675}, {"formula": "NH3", "space_group": "P2_13", "share_of_atoms": 0.205, "formation_energy_eV_per_atom": -0.365, "structure_is_from": "the Materials Project"}], "energy_above_that_mixture_meV_per_atom": 191}, "measured": ["Measured at 293 K: a = 5.221 Å, b = 13.149 Å, c = 13.479 Å, α = 119.07°, β = 91.46° and γ = 90.09° (Bolte et al., Acta Crystallographica C, 1999; COD 2008792). The relaxed volume is 10.9% smaller. In the measured cell, the relaxed fractional coordinates put every atom but H within 0.20 Å of its measured place, and every H within 0.37 Å. A measured place of H is often rough, above all where it was found with X-rays, which hardly see H and put it too near the atom that it is bonded to."], "notes_on_the_results": {"notes": ["DFT reaches this structure both by itself and after a learned potential has taken the relaxation's first steps. No distortion of lower symmetry was looked for, except any that an order of spins or orbitals brings, so the crystal may be unstable against one.", "Its volume ends 11% smaller and its cell's a ends 9% shorter than in the measured structure from which it began. The calculation leaves out thermal and zero-point expansion.", "The strongest bonds, judged by their lengths, form separate C₁₇H₁₆O₂N₄ groups, and the shortest contact between those is H–N at 1.94 Å. Between atoms other than H it is N–N at 2.95 Å.", "No moments survive from a start with parallel spins.", "The band gap is indirect, from the zone-boundary point k = (0.5, 0, 0) to the zone-boundary point k = (0, 0, 0.5). The least direct gap lies at the zone-boundary point k = (0.5, −0.5, 0.5). Here k is in the reciprocal axes of the conventional cell."]}, "run_times": {"relaxation_and_ground_state": ["The learned potential PET-MAD, first guess at the structure, which DFT may not use (78 atoms): 32 s on 4 vCPUs (Intel Xeon).", "r²SCAN+rVV10 single point, 2 runs (78 atoms, 16 k-points, spin-polarised): 17 to 20 s each on 16 vCPUs (AMD EPYC).", "r²SCAN+rVV10 relaxation, 5 runs (78 atoms): from 17 s (16 k-points, 2 steps) to 2.0 min (16 k-points, 19 steps) on 16 vCPUs, summing to 4.8 min.", "r²SCAN+rVV10 single point with band energies, 3 runs (78 atoms, 16 k-points): from 17 s (bands at 15 k-points) to 74 s (bands at 66 k-points) on 16 vCPUs, summing to 2.4 min.", "Together these used 2.1 vCPU-hours."]}}